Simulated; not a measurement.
{"formula": "RbCeMnSe3", "space_group": "Cmcm", "property": "altermagnetism and spin splitting", "method": {"name": "r²SCAN+rVV10", "program": "dft", "known_error": "Its classing of a given order agreed with a second analysis for all 137 antiferromagnets in our tests, so it is as sure as the calculated order and structure."}, "notes": ["These values belong to the calculated collinear order, which may well not be the real one, and another order would have others.", "The remaining notes are on the crystal's structure and ground state.", "r²SCAN leaves the 4f electron of trivalent Ce at the Fermi level, which can make an insulator a metal. A partly filled 4f shell has several states in r²SCAN, and a calculation can end in one that is up to 0.1 eV per atom above the lowest.", "r²SCAN+rVV10 can choose the wrong magnetic order, or give one to a crystal that really has none."], "caution": "The crystal's structure or ground state is in some doubt; see the notes after the results.", "values": {"is_altermagnet": false, "largest_spin_moment_within_a_sphere_μB": 4.15, "best_other_order_less_best_altermagnet_meV_per_magnetic_atom": -55}, "structure": {"cell": {"a": 4.314, "b": 14.821, "c": 11.441}, "sites": [["Rb", "4c", 0, 0.2572, 0.25], ["Ce", "4a", 0, 0, 0], ["Mn", "4c", 0, 0.5375, 0.25], ["Se", "4c", 0, 0.9408, 0.25], ["Se", "8f", 0, 0.372, 0.567]], "relaxed_in": "r²SCAN+rVV10", "starting_structure": "a calculated one from the Alexandria database"}, "ground_state": {"method": "r²SCAN+rVV10", "program": "dft", "energy_above_hull_meV_per_atom": 15, "magnetic_order": "antiferromagnetic"}, "notes_on_the_results": {"notes": ["In the calculated order, Mn spins are opposed in all of the Mn–Mn pairs at 4.31 Å and in none at 5.83 Å. In the calculated order, Ce spins are opposed in all of the Ce–Ce pairs at 4.31 Å and in all at 5.72 Å. The real crystal's pattern can be another.", "It isn't an altermagnet, since a translation takes one spin's atoms to the other's, which makes the two spins' bands the same at every k-point. Of the orders that were searched, the best altermagnet lies 55 meV per Ce or Mn atom higher. That compares the best order of each sort on the structure and k-points of the search's rougher runs, and so leaves out what each gains by relaxing.", "The remaining notes are on the crystal's structure and ground state.", "Beside the open 4f shell of trivalent Ce, the gap in r²SCAN+rVV10 usually opens at the 4f levels, and one of this size was typically a third of HSE06's in our tests."]}}